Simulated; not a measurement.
{"formula": "Mo2N", "space_group": "I4_1/amd", "property": "electron–phonon coupling and superconductivity", "method": {"name": "An attempt at harmonic phonons and their coupling to the electrons by linear response in r²SCAN, without spin–orbit coupling", "program": "dft", "known_error": "In our tests, several metals that have been made had an imaginary phonon in PBEsol, and of the 48 that didn't, three had one in r²SCAN."}, "notes": ["The remaining notes are on the crystal's structure and ground state.", "A real form can lie above another if it is made at high pressure or temperature. DFT can also misrank two forms, as r²SCAN puts rutile above anatase, and hcp Co above bcc."], "caution": "The crystal's structure or ground state is in some doubt; see the notes after the results.", "structure": {"origin_choice": 2, "cell": {"a": 4.256, "c": 7.92}, "sites": [["Mo", "8e", 0, 0.25, 0.1389], ["N", "4a", 0, 0.75, 0.125]], "relaxed_in": "r²SCAN", "starting_structure": "a measured one from the Crystallography Open Database"}, "values": {"electron_phonon_coupling_lambda": null, "superconducting_temperature_K": null}, "ground_state": {"method": "r²SCAN", "program": "dft", "energy_above_hull_meV_per_atom": 44, "magnetic_order": "none"}, "notes_on_the_results": {"notes": ["No value is given. In r²SCAN it has an imaginary harmonic phonon, of 5.8i meV at q = (0.5, 0, 0) in the reciprocal axes of the cell that is given. The crystal may distort, or be held by its atoms' own motion, or the functional may be wrong. In that phonon, Mo has 61% of the atoms' mean square displacement and N 39%. That displacement is 97% along c. Of the mean square motion between Mo and its nearest neighbours (N), 2% is along the bonds and the rest across them. The run stops at the first plainly imaginary phonon, so any that it hadn't reached may be more so.", "The remaining notes are on the crystal's structure and ground state.", "Another structure of this formula, one built by analogy with a form of Tc₂N, in space group P6_3/mmc, lies 25 meV per atom below the crystal."]}, "run_times": {"this_property": ["r²SCAN single point, 2 runs (6 atoms): 2 s (128 k-points) and 7 s (1,152 k-points) on 4 vCPUs (AMD EPYC).", "r²SCAN relaxation (6 atoms, 600 k-points, 4 steps): 20 s on 4 vCPUs (AMD EPYC).", "r²SCAN DFPT electron–phonon coupling with its ground state, Boltzmann resistivity and Eliashberg equations, stopped early after an imaginary phonon (6 atoms, 432 k-points, 16-point q-mesh): 2.8 min on 16 vCPUs (AMD EPYC).", "Together these used 47 vCPU-minutes."]}}